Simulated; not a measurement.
{"formula": "Nb5AlSn2", "space_group": "I4/mcm", "property": "optical response and colour of a metal", "method": {"name": "r²SCAN", "program": "dft", "known_error": "In our tests on 21 metals, its reflectance near 633 nm missed the measured one by 4 percentage points in the median, but by 19 to 28 in copper, TiN and AuAl₂, and in an earlier test by 38 in VN."}, "notes": ["The spectrum is that of independent particles, without local fields or spin–orbit coupling. The free electrons' damping isn't calculated, but taken as 0.1 eV. The transitions between bands are smeared by 0.1 eV, and their lifetimes, which would smooth peaks and dips, are left out.", "A reflectance is a flat surface's at normal incidence, and the colour is that of its mirror reflection in daylight. They and ε are means over polarisations. The film is free-standing and has that mean ε, and the sunlight is AM1.5G. The sphere is far smaller than the wavelength, and a value for a range is a mean over photon energy.", "The lowest plasmon is taken as the first energy at which ε₁ rises through zero with an ε₂ under 2, or under 5 if that zero is sharp. The strongest peak of energy loss can lie far higher. Over 8 eV ε₁ often grazes zero, so the plasmon can be many eV wide, and another zero could have counted. Its energy hasn't been tested against measurement."], "values": {"unscreened_plasma_energy_of_free_electrons_eV": 2.96, "least_unscreened_plasma_energy_over_polarisations_eV": 2.54, "polarisation_of_plasmon_and_onset": "along c", "lowest_plasmon_eV": 19.56, "interband_onset_eV": null, "reflectance_percent": {"450 nm": 50, "550 nm": 53, "633 nm": 54, "650 nm": 55}, "permittivity_at_633_nm": {"ε1": 2.2, "ε2": 23}, "interband_ε2": {"0.5 eV": 69, "0.75 eV": 50, "1 eV": 39, "1.25 eV": 31, "1.5 eV": 28, "2 eV": 22, "3 eV": 16, "5 eV": 7.8}, "colour_CIELAB": {"L*": 78, "a*": -1, "b*": 2, "C*": 2}, "sunlight_absorbed_by_an_opaque_piece_percent": 42, "daylight_through_a_10_nm_film_percent": 21, "width_of_hyperbolic_range_eV": 0.0, "absorption_of_a_small_sphere_in_water_um2_per_um3": {"400 to 700 nm": 13, "700 to 1350 nm": 4.7}, "mean_interband_ε2_from_800_to_2500_nm": 41}, "structure": {"cell": {"a": 10.691, "c": 5.169}, "sites": [["Nb", "4b", 0, 0.5, 0.25], ["Nb", "16k", 0.0715, 0.2175, 0], ["Al", "4a", 0, 0, 0.25], ["Sn", "8h", 0.1683, 0.6683, 0]], "relaxed_in": "r²SCAN", "starting_structure": "a calculated one from the Materials Cloud three-dimensional crystals database, as copied in the data set Massive Atomic Diversity"}, "ground_state": {"method": "r²SCAN", "program": "dft", "energy_above_hull_meV_per_atom": 0, "magnetic_order": "none"}, "notes_on_the_results": {"notes": ["The free electrons' plasma energy is 2.96 eV (2.5 across c and 3.7 along c). The plasmon is given for light polarised along c, where the crystal conducts best. That polarisation's ε₁ first rises through zero at 1.90 eV, but with an ε₂ of 21 that is too damped to count as a plasmon. The lowest zero that is sharp, or has little loss, is the plasmon at 19.56 eV.", "For light polarised along c, the ε₂ of the transitions between bands is already over 1 at 0.3 eV, the lowest energy that is looked at, so no onset is given. A clear window, in which it stays under 1 just above the plasmon, is looked for only where the plasmon lies under 5 eV.", "The absorption of a small sphere of it in water has no strong, clear peak between 0.5 and 5 eV, but rises to 61 μm² per μm³ by 5 eV. The sphere's plasmon needs ε₁ near −3.5 and a small ε₂.", "From 5.40 eV to 6.87 eV, ε₁ is negative for one polarisation and positive for another, and that is the widest of several such stretches. But to count as hyperbolic it has to be larger in size than ε₂ in both, and no such range is 0.05 eV wide. Within that stretch it comes nearest at 6.60 eV, where ε is 1.6 + 8.1i across c and −1.8 + 7.2i along c."]}, "run_times": {"this_property": ["r²SCAN single point with independent-particle optics (16 atoms, 192 k-points, 136 empty bands): 37 min on 4 vCPUs (AMD EPYC)."]}}